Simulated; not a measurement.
{"material": "amorphous Ti₀.₇Y₀.₃O₁.₈₅ on 4H-SiC", "family": "amorphous insulators on GaN and silicon carbide", "design": {"channel": "4H-SiC", "host": "Ti", "guest": "Y", "share": 0.3, "nitrogen": 0}, "what": "band alignment of amorphous Ti₀.₇Y₀.₃O₁.₈₅ on 4H-SiC(0001)", "method": "The line-up is the mean of 10 stacks in r²SCAN, and the insulator's edges are the median of 6 vibrating cells in dielectric-dependent PBE0. All were quenched with the learned potential PET-MAD. The channel's edges are HSE06's, with spin–orbit coupling. The code is our DFT code, but for the channel's lattice and spin–orbit shift and the permittivity, which are VASP's. The interfaces are abrupt, with no interlayer. A stack has a gap if r²SCAN gives it over 0.3 eV at its one k-point. The others are averaged in, and the barriers are unsound if they are the majority. VASP is version 6.6.1, in our patched build r9 for the channel, and our patched build r10 for the permittivity. Stacks and cells of the glass are tested by their structures, with limits of our own, and those that fail are left out of the means. A stack fails if no chain of bonds leads through its insulator, if it holds a molecule of N₂, or if it partly crystallised. A cell of the glass fails for either of the last two reasons, and also counts as partly crystallised if neighbouring cations' bond-order vectors q₆ overlap by over 0.5 on average. One with a bond between two anions is also run in r²SCAN on 2×2×2 k-points, and fails unless it has a gap of at least 0.5 eV there. Any that fail several tests are counted under only one. The method's own check against measurements was made without these tests. In 3 of the 6 cells of the glass that count, the conduction edge passes over a different number of empty levels in the snapshot than at rest, so its shift with the vibrations is partly a change of level. PET-MAD gives forces in two ways, as the gradient of its energy and by a quicker direct prediction, which needn't agree with it. The glass alone was quenched with the gradient. The stacks, and the glasses in the method's own check against measurements, were quenched with the direct forces. On average, the middles of the stacks' films are 90% as dense as the glass. The optical permittivity is from r²SCAN in VASP.", "check_against_measurements": {"summary": "Barriers for holes were compared with 18 photoemission values from three groups, mostly of simple oxides on GaN. A change of insulator within one group's values was 0.63 eV off, against 1.03 eV for predicting no change, but among the metal oxides alone it was hardly better than predicting no change. Barriers for electrons failed the same check (1.6 eV off, no better than no change), and oxynitrides, the interface's own dipole and the other properties are unchecked.", "properties": {"barrier for holes": {"bar": "missed, with an error in a change of 0.63 eV, where 0.5 was allowed and predicting no change gives 1.03", "least_change_taken_as_resolved": "0.65 eV"}}, "failed": {"barrier for electrons": "an error in a change of 1.63 eV, against a bar of 0.50 and 1.60 for predicting no change"}}, "known_limit": "Against 12 measured cases on GaN and SiC, ten of this method's conduction edges were within about 0.8 eV, as often high as low. MgO's was about 3 eV too low, and that of an oxide of Al and Ti 1.5 eV too high. So a change in the barrier for electrons between insulators was no better than predicting none.", "caveats": ["By our own rule, a cell is partly crystallised if its cations' strongest Bragg peak is over half a perfect crystal's. Glassy ones have 0.15 to 0.4 of it, and some lie between.", "The hybrid's gaps of these glasses can miss those of real films by about 2 eV either way. Silica's is 9.9 eV against a measured 8.9 (Afanas'ev and Stesmans, 2000), and MgO's barriers on GaN are 2.3 eV for holes and 0.1 for electrons, against a measured 1.2 and 2.8 (Supardan and colleagues, 2019)."], "percent_of_stacks_with_a_gap": 100.0, "channel_gap_ev": 3.137, "values": {"electron_barrier_ev": -0.333, "hole_barrier_ev": 2.133, "insulator_gap_ev": 4.936, "density_g_cm3": 3.979, "optical_permittivity": 4.417}, "standard_errors_of_sampling": {"electron_barrier_ev": 0.055, "hole_barrier_ev": 0.06, "insulator_gap_ev": 0.044, "density_g_cm3": 0.021, "optical_permittivity": 0.014}, "tests_of_the_structures": {"stacks": {"calculated": 10, "passed": 10}, "cells_of_the_glass": {"calculated": 6, "passed": 6}}, "definitions": "The barrier for holes is the channel's valence edge less the insulator's, and that for electrons is the insulator's conduction edge less the channel's. By our own rule, the glass's valence edge passes over one filled level for every 20 anions, which in oxides usually puts it 0.2 to 0.7 eV under the highest, and with nitrogen can put it further. Its conduction edge passes over up to as many empty levels that are spread over fewer than ten atoms.", "run_times": ["r²SCAN and HSE06 on the channel's crystal in our DFT code (8 atoms): 8 s on 16 vCPUs (Intel Xeon).", "melt and quench of the insulator on the channel with PET-MAD, 10 runs (274 atoms): 628 to 1,758 s each on 16 vCPUs (AMD EPYC, Intel Xeon).", "r²SCAN relaxation of the stack in our DFT code, 10 runs (370 atoms): 175 to 387 s each on 16 vCPUs (AMD EPYC, Intel Xeon).", "melt, quench and vibrations of the glass with PET-MAD, on its energy's gradient, 6 runs (97 atoms): 3,360 to 3,659 s each on 4 vCPUs (AMD EPYC).", "r²SCAN relaxation of the glass in our DFT code, 6 runs (97 atoms): 145 to 357 s each on 16 vCPUs (AMD EPYC).", "levels of the glass in our DFT code, once with HSE06 and twice with dielectric-dependent PBE0, 6 runs (97 atoms): 196 to 452 s each on 16 vCPUs (AMD EPYC, Intel Xeon)."]}